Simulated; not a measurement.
{"step": "Al(CH3)3* → Al(CH3)2* + CH3*", "face": "Pt(111)", "about": "Part of a network of reactions for the thermal atomic layer deposition of Pt on itself. The slab was cut from the crystal at rev-vdW-DF2's lattice (a = 3.954 Å), and is 6.8 Å thick, with its lowest 50% of atoms held. In rev-vdW-DF2's tests of this slab with Cl, CO and an adatom, a finer k-mesh than the energies' moved an energy of adsorption by up to 0.02 eV (1.5%), a wider cell (where the site was the same) by 0.03 eV (1.7%), and more held layers by 0.04 eV (2.7%), where the percentages are of those energies' mean size.", "method": "Plane-wave PAW DFT in our DFT code. rev-vdW-DF2 made the structures and vibrations, from starts that learned potentials proposed, and r²SCAN+rVV10, optB88-vdW and RPBE are single points on those structures. optB88-vdW is close kin to rev-vdW-DF2, so their agreement shows little, and RPBE has no dispersion, so it binds large fragments too weakly. A star marks what is adsorbed. Each fragment is alone in its cell on a clean face, where a film that grows is crowded and rough. Energies are electronic, with no zero-point energy unless they say so. The slab is Pt76, with its lowest 38 atoms held, in a cell of 1.29 nm² by 25 Å, with a dipole correction. Its k-mesh is 2×2 shifted for structures and 3×3 shifted for energies, which are extrapolated from a Gaussian smearing of 0.2 eV. Each energy had a search for lower electronic states. rev-vdW-DF2's also tested for a magnet, and the other methods have spin only where it found one. Wavenumbers are with the slab held still, so by the reduced mass the stretch of a bond to one of its atoms is too low, by up to about half where that atom is much the lighter. Reactants and products are each at their lowest found, and apart, from runs that aren't among those timed here. For a metal complex that any cycle doses, a whole silane, H2, O2, O3 and N2O, that is only among the forms in which it lands from the gas. Free molecules and solids were relaxed in rev-vdW-DF2 too, in cells and meshes of their own, and each method has one cutoff for them and the slab. Atoms count as bonded within 1.22 times the sum of their covalent radii plus 0.1 Å, and hollows of different stacking aren't told apart.", "search": "The learned potential PET-MAD began 18 scans and 40 guesses with the bonds half made, and refined the lowest, which it also tried at 24 other places. Another learned potential climbed from 32 copies of the lowest tops. DFT tried 2 of the lowest paths, and a lower one may exist. Moves between sites and conformers are taken to be faster than the step. One calculator jumped between all these structures, which is the likely cause of any warning on its trajectory's energy.", "known_errors": ["Against 15 barriers of small molecules on Ru, Rh, Ir and NiAl, derived from measurements (three are those of functionals that match molecular beams, one of them RPBE), the mean absolute error was 0.41 eV (46% of the mean size) in rev-vdW-DF2, 0.50 (55%) in r²SCAN+rVV10, 0.35 (39%) in optB88-vdW and 0.16 (18%) in RPBE. On average rev-vdW-DF2 put the 7 from the gas 0.56 eV (77%) too low, the 5 splittings on the surface 0.29 eV (31%) too low and the 3 recombinations 0.28 eV (22%) too high. In rev-vdW-DF2, 29 differences between them of over 0.2 eV (0.87 on average) were 58% off, and 86% had the right sign. So rev-vdW-DF2 missed our pass mark (0.2 eV and 25%, with differences under 50% off and 85% right in sign). RPBE met it. Trends between faces are barely tested. No measured case had a halogen, a precursor or a large ligand, or was on Mo or a silicide.", "In all 26 whole reactions that were checked against tabulated enthalpies (of metal halides, carbonyls and RuO₄), all four methods put the way from the gaseous precursor to the film too far uphill, by a mean 1.6 to 1.9 eV a molecule (47% to 57% of the mean size). Their spread doesn't show this error, and how it's shared among the steps is unknown.", "A random 162 steps were searched again on PET-MAD alone, about three times as hard and from another seed. In rev-vdW-DF2 its top was over 0.1 eV lower (about 14% of a typical barrier) in 24, and that much higher in 11. Only 10 of the lower ones were converged saddles that lead to the products, and those were at most 0.5 eV lower.", "As a test of the program alone, VASP made r²SCAN+rVV10 single points on the same structures for 1099 steps of smaller fragments without spin. Its barriers differed from our DFT code's by a mean 0.004 eV (0.6% of their mean size), and by at most 0.03."], "outcome": "The top is a saddle that was converged on DFT's forces, with a negative curvature along its mode. DFT relaxations from its two sides gave the structures before and after it. Those could stop at 0.05 eV/Å, so either may be a shelf and no true minimum. The Al–C distance is already 2.61 Å in the minimum before this saddle, as such a bond is stretched in the reactant too.", "top_above_the_reactants_eV": {"rev-vdW-DF2": 0.05, "r²SCAN+rVV10": 0.07, "optB88-vdW": 0.04, "RPBE": 0.05, "range": "0.03 eV, of values near zero (0.03 eV without RPBE)"}, "top_above_the_free_molecule_eV": {"rev-vdW-DF2": -2.68, "r²SCAN+rVV10": -3.17, "optB88-vdW": -2.64, "RPBE": -1.31, "range": "1.86 eV, 76% of their mean size (0.53 eV without RPBE)", "signs": "agree"}, "rates": {"about": "By transition-state theory, at kT/h over the highest in free energy of the top and the two sides, with no tunnelling, diffusion or count of equivalent paths. Where two fragments meet, a constant is per site, and is to be multiplied by both coverages. The adsorbate's atoms vibrate harmonically on a rigid slab, with imaginary modes and those under 50 cm⁻¹ raised to that, which understates the entropy of what is loosely bound.", "°C": [200, 300, 400], "forward": {"rev-vdW-DF2_zero_point_change_to_the_top_eV": -0.01, "rev-vdW-DF2_prefactor_over_the_top_at_300_°C_per_s": "3.3e+12", "log10_rate_constant_per_s": {"rev-vdW-DF2": [12.0, 12.1, 12.2], "r²SCAN+rVV10": [11.9, 12.0, 12.1], "optB88-vdW": [12.1, 12.2, 12.3], "RPBE": [12.1, 12.2, 12.2], "range": [0.2, 0.2, 0.2], "range_without_RPBE": [0.2, 0.2, 0.2]}}, "from_the_gas": {"about": "Of an ideal gas that is trapped at every collision, and then either leaves or takes this step, on 15 sites a nm².", "collisions_per_site_and_s_at_10_Pa": [9500.0, 8600.0, 8000.0], "log10_chance_per_collision": {"rev-vdW-DF2": [0.0, 0.0, 0.0], "r²SCAN+rVV10": [0.0, 0.0, 0.0], "optB88-vdW": [0.0, 0.0, 0.0], "RPBE": [0.0, 0.0, 0.0], "range": [0.0, 0.0, 0.0], "range_without_RPBE": [0.0, 0.0, 0.0]}}}, "in_rev-vdW-DF2": {"apart": {"Al(CH3)3*": "Al to 3 Pt; C to 1 Pt (×2)", "CH3*": "C to 1 Pt"}, "along_the_path": {"before": {"eV_against_the_top_on_the_structures_mesh": -0.05, "parting_Al1–C6_Å": 2.61, "bonded": "Al to 3 Pt; C to 1 Pt (×2)"}, "top": {"eV_against_the_top_on_the_structures_mesh": 0.0, "parting_Al1–C6_Å": 2.92, "bonded": "Al to 4 Pt; C to 1 Pt (×2)"}, "after": {"eV_against_the_top_on_the_structures_mesh": -0.75, "parting_Al1–C6_Å": 4.59, "bonded": "Al to 3 Pt; C to 1 Pt (×2)"}}, "at_the_top": {"bonds_to_the_slab_Å": {"Al1–Pt(s)": [2.35, 2.45, 2.85, 3.11], "C6–Pt(s)": [2.09], "C10–Pt(s)": [2.13]}, "own_bonds_Å": {"Al1–C2": 1.95}, "bader_charge_e": 1.28, "bader_charges_e": {"Al1": 2.12, "C2": -0.72, "C6": -0.13, "C10": -0.18}, "work_function_eV": {"clean": 5.95, "with_it": 5.11}, "d_band_centre_of_the_bonded_atoms_when_clean_eV": -2.18, "largest_move_of_a_slab_atom_Å": 0.36, "wavenumbers_cm-1": "80i 89 94 103 115 127 147 172 176 188 225 289 457 483 642 660 673 753 759 771 787 1175 1183 1207 1370 1379 1395 1398 1407 1418 2893 2922 2940 2962 3005 3017 3018 3019 3033", "structure_Å": "Al1 0.00 0.00 1.92; C2 0.29 -0.38 3.81; H3 0.15 -1.46 3.99; H4 1.33 -0.13 4.08; H5 -0.39 0.17 4.48; C6 -2.88 -0.12 2.35; H7 -2.39 -0.96 2.85; H8 -3.97 -0.27 2.42; H9 -2.64 0.84 2.84; C10 -0.09 2.56 2.30; H11 0.85 2.32 2.81; H12 -0.16 3.66 2.24; H13 -0.96 2.22 2.88; Pt(s) 0.25 -1.25 -0.04; Pt(s) -2.36 -0.02 0.33; Pt(s) -0.12 1.83 0.30; Pt(s) 2.43 0.54 0.06"}}, "notes": ["Al(CH3)2* has no energy, as it relaxed to Al(CH3)* + CH3*.", "Past the top further bonds part, to give Al(CH3)* + 2 CH3*, so the path doesn't end at the equation's products, and any backward rate follows only from detailed balance."], "notes_on_the_results": {"doubts": ["Al(CH3)3* is 0.90 eV higher in rev-vdW-DF2 in the lowest pose found with no bond past the usual limit."]}, "run_times": ["a search for a fragment's poses with the learned potential PET-MAD (89 atoms): 1,248 s on 16 vCPUs (Intel Xeon).", "a search for a step's saddles with the learned potential PET-MAD (89 atoms): 1,792 s on 16 vCPUs (AMD EPYC).", "rev-vdW-DF2 search for a saddle and its ends in our DFT code, with the learned potential PET-MAD choosing the steps, 4 runs (89 atoms): 377 to 1,174 s each on 16 vCPUs (AMD EPYC, Intel Xeon).", "rev-vdW-DF2 relaxation of a slab in our DFT code (76 atoms): 85 s on 16 vCPUs (Intel Xeon).", "rev-vdW-DF2 single point on a slab in our DFT code, with a search for lower electronic states, 3 runs (76 to 89 atoms): 26 to 2,050 s each on 16 vCPUs (AMD EPYC, Intel Xeon).", "r²SCAN+rVV10 single point on a slab in our DFT code, with a search for lower electronic states, 2 runs (76 to 89 atoms): 201 to 433 s each on 16 vCPUs (AMD EPYC).", "optB88-vdW single point on a slab in our DFT code, with a search for lower electronic states, 2 runs (76 to 89 atoms): 106 to 149 s each on 16 vCPUs (AMD EPYC, Intel Xeon).", "RPBE single point on a slab in our DFT code, with a search for lower electronic states, 2 runs (76 to 89 atoms): 53 to 88 s each on 16 vCPUs (AMD EPYC, Intel Xeon).", "searches for saddles and their ends with a learned potential, and not DFT (89 atoms): 24 s on one shared H100.", "rev-vdW-DF2 force constants of an adsorbate by finite differences in our DFT code, 3 runs (89 atoms): 702 to 899 s each on 16 vCPUs (AMD EPYC, Intel Xeon)."]}